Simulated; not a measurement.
{"material": "amorphous Si₄O₅N₂", "defect": "electrons trapped by the film itself, singly and as a closed-shell pair", "method": "These results are calculated by density functional theory, in the hybrid HSE06 unless a key names another functional. The film is modelled by 6 periodic cells, with no surface, which were chosen from 32 for a low energy, a wide gap and few dangling bonds. First learned NEP potentials quenched them from the melt at about 4 K/ps and a chosen density, with springs against gas molecules, and the learned PET-MAD-S 1.6 annealed those. r²SCAN then aged each by keeping whichever of over 100 local disturbances lowered it, and r²SCAN+rVV10 relaxed it to zero stress. Plain r²SCAN then relaxed its atoms once more. Each site is one cell, with the deepest trap that was found in it at each charge. A pair can lie elsewhere than a single carrier, or switch several bonds, so U needn't be one trap's. Our plane-wave PAW DFT code relaxed each charge at fixed volume and spin, first in r²SCAN (500 eV) from distorted starts and from the neighbouring charges' structures, and then in HSE06 (450 eV) from the best of those, at the k-point (¼, ¼, ¼), with Γ too for the band edges. Spin–orbit coupling and zero-point motion are left out. Charged cells have Kumagai and Oba's correction, and vertical levels that of Gake et al., both in our own code, with the film's dielectric constants from perturbation theory in r²SCAN, at Γ in one to three of its cells.", "known_error": "In our tests, mostly on vacancies, H and main-group guests in oxides and nitrides, a site's thermodynamic level in HSE06 moved by 0.05 eV in VASP at the same structures (root mean square), by 0.2 in a cell four times as large, and by 0.2 with 60% more starts, which moved a mean of six sites by 0.1. Most hardly moved, and a few by 1 eV or more. Those starts moved HSE06's vertical levels by 0.4 eV, and formation energies in both HSE06 and r²SCAN by 0.2, apart from two sites in Si₃N₄. Where we compared them, HSE06's gaps of such cells lay from about 1.5 eV under measured ones (SiO₂ and AlN) to about 1 over (Nb₂O₅), so whether a level near an edge is in a real film's gap isn't settled.", "check_against_measurements": "We found no measured level of an identified defect in an amorphous nitride. In HSE06, eleven vertical levels in amorphous oxides were 0.9 eV from measured absorption, photoemission and detrapping energies (root mean square), which misses our bar of 0.6, though an absorption also has the attraction that these leave out. The error in a change was 1.2 eV, against 2.1 for predicting none. HSE06's thermodynamic levels in two silicate glasses failed against redox potentials in melts: under 80% of pairs were in order, and changes were worse than predicting none. A melt compensates each charge and these cells don't, and the errors follow the defect's charge, by about 1 eV for each unit.", "warnings": ["Some of these results are doubtful; see the notes after them."], "definitions": "A level is the Fermi level at which two relaxed charges are equal in energy, whatever barrier lies between them. A vertical level keeps the atoms of its first charge, and has no attraction between electron and hole. Each method's edges are its own highest filled and lowest empty levels of the same cell with nothing added. They can be tail states, and they and the film's own traps can lie on the miscoordinated atoms that a fast quench leaves. U is the level at which a charge gains an electron less that at which it loses one. A carrier counts as spread if under about half of it lies in a sphere of 15 atoms' volume. So small a cell can't hold a shallow, hydrogen-like state. A state with no unpaired electron is spin-restricted. Each method has its own state of each charge, which is the lowest that it found, except that one with a spread carrier has to be 0.7 eV lower to count. Charges that weren't tried can be lower, as the film itself can trap further carriers. A bond is any contact within 0.45 Å of the covalent radii's sum that no third atom bridges at over 80°. An atom's spin or share is that in its Voronoi cell.", "charges_tried": ["0", "−1", "−2"], "site": "1 of 6", "the_host_cells_atoms_by_number_of_bonds_in_r2scan": {"N": {"3": 20}, "O": {"2": 50}, "Si": {"4": 40}}, "structure_before_relaxing_made_from_the_r2scan_host": {"lattice_angstrom": [[11.574, -0.04, 0.203], [-0.044, 11.236, -0.075], [0.204, -0.074, 11.599]], "positions_angstrom": {"N1": [2.67, 6.9, 1.96], "N2": [1.54, 3.91, 9.04], "N3": [3.67, 4.65, 10.01], "N4": [10.98, 0.37, 2.3], "N5": [0.62, 5.3, 3.11], "N6": [0.27, 7.25, 7.81], "N7": [1.15, 5.14, 0.28], "N8": [6.5, 8.74, 4.16], "N9": [10.29, 5.96, 1.54], "N10": [2.75, 3.07, 4.61], "N11": [1.92, 1.65, 2.44], "N12": [7.87, 10.14, 11.27], "N13": [1.7, 2.28, 6.72], "N14": [1.36, 7.11, 5.52], "N15": [8.42, 1.54, 7.54], "N16": [3.26, 4.47, 2.18], "N17": [1.49, 9.8, 2.0], "N18": [11.43, 2.34, 4.51], "N19": [8.1, 7.32, 2.9], "N20": [2.43, 0.16, 0.03], "O21": [5.03, 6.6, 9.18], "O22": [5.14, 10.23, 11.0], "O23": [9.09, 9.21, 4.62], "O24": [10.49, 8.68, 2.41], "O25": [7.11, 7.86, 7.9], "O26": [2.79, 9.64, 9.6], "O27": [0.71, 4.52, 5.67], "O28": [4.56, 1.7, 6.12], "O29": [4.95, 10.43, 5.58], "O30": [8.1, 6.98, 5.73], "O31": [11.71, 1.29, 11.48], "O32": [6.52, 8.1, 10.41], "O33": [8.93, 1.25, 0.52], "O34": [4.67, 2.24, 2.72], "O35": [6.33, 2.94, 8.44], "O36": [5.36, 6.6, 2.75], "O37": [9.65, 4.29, 3.81], "O38": [0.66, 7.75, 0.39], "O39": [8.67, 1.97, 4.79], "O40": [6.57, 4.82, 10.17], "O41": [9.39, 6.57, 8.12], "O42": [7.19, 5.27, 7.56], "O43": [3.96, 11.08, 2.03], "O44": [6.07, 8.76, 1.37], "O45": [10.72, 8.95, 6.55], "O46": [6.19, 0.11, 3.42], "O47": [8.95, 7.99, 0.44], "O48": [11.11, 3.14, 2.02], "O49": [4.96, 9.07, 8.33], "O50": [9.83, 3.55, 6.44], "O51": [6.29, 0.99, 0.99], "O52": [2.81, 6.11, 7.8], "O53": [3.79, 3.86, 7.25], "O54": [8.78, 3.76, 8.95], "O55": [-0.03, 10.13, 4.14], "O56": [10.63, 6.48, 5.3], "O57": [3.46, 11.07, 7.55], "O58": [9.87, 8.58, 9.67], "O59": [10.29, 10.28, -0.01], "O60": [2.61, 8.63, 7.2], "O61": [1.62, 1.22, 9.22], "O62": [2.36, 2.65, 11.34], "O63": [7.38, 11.01, 5.55], "O64": [10.97, 2.32, 8.45], "O65": [6.02, 0.39, 7.92], "O66": [7.38, 1.24, 10.1], "O67": [10.99, 6.29, 10.4], "O68": [3.18, 8.76, 0.27], "O69": [9.99, 0.11, 6.04], "O70": [4.81, 6.0, 0.34], "Si71": [4.82, 0.29, 6.83], "Si72": [9.46, 7.47, 1.89], "Si73": [10.55, 7.19, 9.12], "Si74": [10.32, 9.93, 5.36], "Si75": [7.99, 6.66, 7.31], "Si76": [7.72, 0.6, 11.55], "Si77": [11.48, 6.28, 0.26], "Si78": [3.31, 2.71, 6.21], "Si79": [10.71, 4.64, 2.61], "Si80": [1.83, 5.39, 1.9], "Si81": [1.97, 8.3, 1.23], "Si82": [9.33, 9.21, 11.08], "Si83": [0.55, 5.83, 4.74], "Si84": [7.03, 1.47, 8.54], "Si85": [4.16, 6.0, 1.83], "Si86": [5.09, 5.49, 10.39], "Si87": [9.56, 2.81, 7.87], "Si88": [7.22, 4.23, 8.8], "Si89": [0.19, 1.89, 2.67], "Si90": [10.39, 0.54, 0.69], "Si91": [3.44, 9.58, 8.15], "Si92": [3.52, 10.02, 10.98], "Si93": [2.18, 4.1, 10.68], "Si94": [6.43, 7.84, 2.67], "Si95": [6.4, 9.29, 11.47], "Si96": [2.42, 0.09, 1.76], "Si97": [11.45, 9.98, 2.73], "Si98": [1.88, 7.21, 7.16], "Si99": [5.89, 7.92, 8.93], "Si100": [1.03, 2.44, 8.3], "Si101": [5.31, 0.81, 2.28], "Si102": [11.34, 7.48, 6.39], "Si103": [2.99, 4.64, 8.42], "Si104": [8.55, 0.85, 5.99], "Si105": [1.13, 3.0, 5.26], "Si106": [1.7, 1.26, 10.84], "Si107": [8.04, 8.01, 4.49], "Si108": [6.23, 10.35, 4.61], "Si109": [3.19, 2.88, 2.95], "Si110": [9.87, 3.07, 4.88]}}, "gap_in_hse06_ev": 5.95, "gap_in_r2scan_ev": 4.99, "levels": [{"charges": "0/−1", "above_valence_edge_in_hse06_ev": 5.84, "below_conduction_edge_in_hse06_ev": 0.11, "above_valence_edge_in_r2scan_ev": 5.05}, {"charges": "−1/−2", "above_valence_edge_in_hse06_ev": 3.72, "below_conduction_edge_in_hse06_ev": 2.23, "above_valence_edge_in_r2scan_ev": 3.04}, {"charges": "0/−2", "above_valence_edge_in_hse06_ev": 4.78, "below_conduction_edge_in_hse06_ev": 1.17, "above_valence_edge_in_r2scan_ev": 4.05}], "vertical_levels": [{"from_charge": "−1", "to_charge": "0", "above_valence_edge_in_hse06_ev": 3.91, "below_conduction_edge_in_hse06_ev": 2.04}, {"from_charge": "−1", "to_charge": "−2", "above_valence_edge_in_hse06_ev": 7.2, "below_conduction_edge_in_hse06_ev": -1.25, "notes_on_hse06": ["Here it lies within the conduction band."]}], "u_by_charge_in_hse06_ev": {"−1": -2.12}, "states_in_hse06": [{"charge": "0", "unpaired_electrons": 0, "lowest_of_the_charges_tried_at_fermi_levels": "below 4.78 eV", "unpaired_electrons_tried_in_either_method": [0], "starts": {"HSE06": 1, "r²SCAN": 5}, "largest_force_ev_per_angstrom": 0.039}, {"charge": "−1", "unpaired_electrons": 1, "carriers": "bound", "correction_included_in_hse06_ev": 0.34, "atoms_with_most_spin": [{"atom": "Si109", "spin": 0.31, "bonds": "O at 1.68, N at 1.76, N at 1.79, N at 1.91 Å"}, {"atom": "Si80", "spin": 0.17, "bonds": "N at 1.73, N at 1.75, N at 1.78, N at 1.83 Å"}, {"atom": "N16", "spin": 0.11, "bonds": "Si at 1.73, Si at 1.73, Si at 1.79 Å"}], "other_minima": [{"uncorrected_energy_over_this_in_hse06_ev": 0.07, "unpaired_electrons": 1}, {"uncorrected_energy_over_this_in_hse06_ev": 0.18, "unpaired_electrons": 1}, {"uncorrected_energy_over_this_in_hse06_ev": 0.28, "unpaired_electrons": 1}, {"uncorrected_energy_over_this_in_hse06_ev": 0.36, "unpaired_electrons": 1}], "unpaired_electrons_tried_in_either_method": [1], "starts": {"HSE06": 6, "r²SCAN": 12}, "largest_force_ev_per_angstrom": 0.031, "relaxed_positions_of_atoms_that_moved_over_0.15_angstrom": {"N11": [1.86, 1.5, 2.46], "N16": [3.46, 4.55, 2.18], "O34": [4.51, 2.21, 2.62], "Si80": [1.89, 5.24, 1.96], "Si109": [3.03, 2.95, 2.86]}}, {"charge": "−2", "unpaired_electrons": 0, "carriers": "bound", "lowest_of_the_charges_tried_at_fermi_levels": "above 4.78 eV", "correction_included_in_hse06_ev": 1.34, "shortest_new_or_shortened_unbridged_contacts_between_the_films_cations": ["Si75–Si102 at 2.35 Å"], "trapped_pairs": [{"what": "a pair of electrons", "mainly_on": [{"atom": "Si102", "share": 0.22, "bonds": "O at 1.65, O at 1.66, N at 1.73, Si at 2.35 Å"}, {"atom": "Si75", "share": 0.15, "bonds": "O at 1.67, O at 1.68, O at 1.77, O at 1.79, Si at 2.35 Å"}, {"atom": "O41", "share": 0.15, "bonds": "Si at 1.61, Si at 1.79 Å"}, {"atom": "O30", "share": 0.14, "bonds": "Si at 1.58, Si at 1.77 Å"}]}], "unpaired_electrons_tried_in_either_method": [0], "starts": {"HSE06": 1, "r²SCAN": 25}, "largest_force_ev_per_angstrom": 0.028, "relaxed_positions_of_atoms_that_moved_over_0.15_angstrom": {"N6": [-0.12, 6.91, 7.72], "N14": [1.77, 6.83, 5.51], "O21": [5.09, 6.44, 9.06], "O23": [9.05, 9.06, 4.71], "O27": [0.51, 4.46, 5.64], "O28": [4.48, 1.81, 6.31], "O29": [4.91, 10.6, 5.44], "O30": [7.73, 6.84, 5.59], "O32": [6.33, 8.18, 10.21], "O41": [8.96, 6.39, 8.9], "O42": [7.33, 5.23, 7.48], "O49": [4.73, 8.79, 8.03], "O52": [2.48, 6.31, 8.15], "O53": [3.63, 4.1, 7.22], "O54": [8.79, 3.61, 8.99], "O56": [10.72, 6.54, 5.17], "O57": [3.38, 10.94, 7.42], "O60": [2.04, 8.69, 7.39], "O67": [11.09, 6.26, 10.53], "Si73": [10.39, 7.02, 9.27], "Si75": [8.19, 6.66, 7.29], "Si78": [3.26, 2.84, 6.27], "Si91": [3.25, 9.46, 8.05], "Si98": [1.53, 7.16, 7.11], "Si99": [5.83, 7.83, 8.71], "Si102": [10.37, 7.23, 6.63], "Si103": [2.85, 4.8, 8.47]}}], "notes_on_the_results": {"warnings": ["HSE06 often shares a hole between two O in silica, as at five of our six sites of Al there, where spin resonance finds it on one."]}}